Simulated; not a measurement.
{"formula": "SrY7", "space_group": "Fm-3m", "property": "magnetic moments under pressure", "method": {"name": "r²SCAN, from cells of slightly less and more volume with the shape and atoms relaxed, at 0 K", "program": "dft", "known_error": "In our tests of r²SCAN on three strongly magnetic metals, the net moment's fall with pressure was within 12% of the measured one in two of them, but three times too small in YFe₂, and in 29 crystals whose d ln m/d ln V was 1 or more, another meta-GGA found no magnetic order in half, and typically differed by a factor of two in the rest."}, "notes": ["The remaining notes are on the crystal's structure and ground state.", "r²SCAN can give a metal moments that are too large, or that the real one lacks, and can choose the wrong order."], "caution": "The crystal's structure or ground state is in some doubt; see the notes after the results.", "structure": {"cell": {"a": 10.458}, "sites": [["Y", "4a", 0, 0, 0], ["Y", "24d", 0, 0.25, 0.25], ["Sr", "4b", 0.5, 0.5, 0.5]], "relaxed_in": "r²SCAN", "starting_structure": "a guess, made by putting other elements into a known structure and scaling its cell"}, "values": {"log_moment_slope_with_log_volume": 1.08, "hydrostatic_bulk_modulus_GPa": 33.4}, "ground_state": {"method": "r²SCAN", "program": "dft", "energy_above_hull_meV_per_atom": 155, "magnetic_order": "antiferromagnetic"}, "notes_on_the_results": {"notes": ["With 2% less and more volume (steps of 0.02 in ln V), and the shape and atoms relaxed, in the same magnetic order, the pressure changes by +0.68 and −0.66 GPa, which is a bulk modulus of 33.4 GPa.", "The integral of the spin density's size, which is 0.78 μB per atom, changes by −2.41% when squeezed and by +1.91% when stretched, so d ln m/d ln V is 1.08.", "The remaining notes are on the crystal's structure and ground state.", "In its magnetic order, a distortion strains the crystal by up to 2.7%, which is averaged out in the structure that is given."]}, "run_times": {"this_property": ["r²SCAN relaxation in a fixed cell, 8 runs (16 atoms, 150 k-points, spin-polarised): from 75 s (1 step) to 2.7 min (2 steps) on 16 vCPUs, summing to 15 min."]}}